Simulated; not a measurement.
{"formula": "Pd6Cu3Sn", "space_group": "P2_1/m", "property": "electric field gradients and quadrupole couplings", "method": {"name": "r²SCAN", "program": "our DFT code", "known_error": "In our tests on 74 crystals, 83 quadrupole couplings of various elements lay typically 10% from the measured ones, and within 25% four times in five, though small ones can be far off."}, "notes": ["The gradients are for atoms at rest. Vzz is the tensor's principal value of largest size. A coupling is the size of eQVzz/h, for the isotope's tabulated quadrupole moment Q (Stone, IAEA, INDC(NDS)-0833, 2021). A site's number counts its element's sites in the structure's order.", "Spin–orbit coupling is left out, which can move the gradients at and beside Sn. In our tests it moved some heavy elements' by next to nothing, and Bi's in Bi₂Se₃ by over half."], "caution": "Some of these results are doubtful; see the notes after them.", "values": {"sites": {"Pd1": {"Vzz_1e21_V_per_m2": 1.46, "asymmetry": 0.1, "isotope": "105Pd", "quadrupole_coupling_size_MHz": 23.3, "highest_NQR_line_MHz": 6.98}, "Pd2": {"Vzz_1e21_V_per_m2": -4.46, "asymmetry": 0.88, "isotope": "105Pd", "quadrupole_coupling_size_MHz": 71.2, "highest_NQR_line_MHz": 19.2}, "Pd3": {"Vzz_1e21_V_per_m2": -3.01, "asymmetry": 0.0, "isotope": "105Pd", "quadrupole_coupling_size_MHz": 48.0, "highest_NQR_line_MHz": 14.4}, "Pd4": {"Vzz_1e21_V_per_m2": 3.67, "asymmetry": 0.7, "isotope": "105Pd", "quadrupole_coupling_size_MHz": 58.5, "highest_NQR_line_MHz": 16.3}, "Pd5": {"Vzz_1e21_V_per_m2": 4.47, "asymmetry": 0.89, "isotope": "105Pd", "quadrupole_coupling_size_MHz": 71.3, "highest_NQR_line_MHz": 19.2}, "Pd6": {"Vzz_1e21_V_per_m2": 3.77, "asymmetry": 0.67, "isotope": "105Pd", "quadrupole_coupling_size_MHz": 60.1, "highest_NQR_line_MHz": 16.8}, "Cu1": {"Vzz_1e21_V_per_m2": 0.28, "asymmetry": 0.43, "Vzz_axis": "along a", "isotope": "63Cu", "quadrupole_coupling_size_MHz": 1.49, "highest_NQR_line_MHz": 0.768}, "Cu2": {"Vzz_1e21_V_per_m2": 0.31, "asymmetry": 0.42, "Vzz_axis": "towards a neighbouring Pd", "isotope": "63Cu", "quadrupole_coupling_size_MHz": 1.66, "highest_NQR_line_MHz": 0.853}, "Cu3": {"Vzz_1e21_V_per_m2": 0.51, "asymmetry": 0.94, "Vzz_axis": "at 56° to its shortest bond (to Pd)", "isotope": "63Cu", "quadrupole_coupling_size_MHz": 2.72, "highest_NQR_line_MHz": 1.55}, "Sn": {"Vzz_1e21_V_per_m2": 4.23, "asymmetry": 0.96}}}, "structure": {"cell": {"a": 7.867, "b": 4.146, "c": 8.981, "beta": 99.62}, "sites": [["Pd", "2e", 0.0356, 0.25, 0.3975], ["Pd", "2e", 0.243, 0.25, 0.9809], ["Pd", "2e", 0.3381, 0.25, 0.2949], ["Pd", "2e", 0.4391, 0.25, 0.5893], ["Pd", "2e", 0.6644, 0.25, 0.2087], ["Pd", "2e", 0.8807, 0.25, 0.8078], ["Cu", "2e", 0.1507, 0.25, 0.6842], ["Cu", "2e", 0.7547, 0.25, 0.5134], ["Cu", "2e", 0.9534, 0.25, 0.1004], ["Sn", "2e", 0.566, 0.25, 0.8789]], "relaxed_in": "r²SCAN", "starting_structure": "a calculated one from the Alexandria database"}, "ground_state": {"method": "r²SCAN", "program": "our DFT code", "energy_above_hull_meV_per_atom": 40, "magnetic_order": "none"}, "notes_on_the_results": {"notes": ["At Cu1, a coarser mesh of k-points changes the gradient by 10%.", "At Cu2, a coarser mesh of k-points changes the gradient by 14%.", "At Cu3, a coarser mesh of k-points changes the gradient by 7%.", "By Löwdin's projections, Cu1's d orbitals hold 9.77 electrons, and dxy + dx²−y² − (dxz + dyz)/2 − dz² is +0.01, with z along the axis of Vzz; Cu2's d orbitals hold 9.78 electrons, and dxy + dx²−y² − (dxz + dyz)/2 − dz² is +0.01, with z along the axis of Vzz; Cu3's d orbitals hold 9.77 electrons, and dxy + dx²−y² − (dxz + dyz)/2 − dz² is 0.00, with z along the axis of Vzz. These counts move charge from anions to cations, so they compare only between sites with like neighbours, and to about 0.03 electron. A positive imbalance makes Vzz more positive, but uneven p orbitals, which aren't counted, often outweigh it.", "The gradient at Pd1, Pd2, Pd3, Pd4, Pd5 and Pd6 is what is left of large parts that cancel. In our repeats of gradients over 0.3 × 10²¹ V/m² that passed our other checks, our DFT code's and VASP's sizes differed by over a quarter at 3 of 36 sites of Pd and 12 of 55 of Pt.", "At Pd1, Pd2, Pd3, Pd4, Pd5, Pd6 and Sn, a coarser mesh of k-points may change the gradient by up to a quarter, or by 0.04 × 10²¹ V/m² where it is small.", "Where the asymmetry is near 1, Vzz's sign and axis say little."]}, "run_times": {"this_property": ["Our DFT code, r²SCAN single point with electric field gradients, 2 runs (20 atoms): 61 s (320 k-points) and 1.7 min (616 k-points) on 16 vCPUs (Intel Xeon).", "Our DFT code, r²SCAN single point (20 atoms, 320 k-points): 82 s on 16 vCPUs (Intel Xeon).", "Together these used 66 vCPU-minutes."]}}